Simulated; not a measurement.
{"formula": "SrTa4S8", "space_group": "C2/m", "property": "relaxed structure and formation energy", "method": {"name": "r²SCAN", "program": "dft", "known_error": "On compounds other than oxides and halides in our tests, it missed measured formation enthalpies by 0.06 eV per atom and volumes by 1.6% on average. Its competing phases and elements may have used any of our builds. Put on one zero, their energies agreed within 0.13 meV per atom in nine of ten, but about one magnetic run in fifty ended in another state."}, "notes": ["A learned potential took the relaxation's first steps, and DFT finished it. No distortion of lower symmetry was looked for, except any that an order of spins or orbitals brings, so the crystal may be unstable against one.", "The values with spin–orbit coupling rest on a further run, with no atom moved and the spins started along c. All the others leave it out.", "The hull is built from a list of measured and predicted phases of these elements, in the same method. Most of those were relaxed by a learned potential and then loosely by DFT, which in a few left the potential's cell as it was.", "In our tests the cohesive energies of 22 transition metals missed by 0.4 eV per atom on average, and a compound carries its elements' errors in proportion.", "A label such as Ta1 counts that element's sites, in the structure's order.", "The formation energy is relative to fcc Sr (ferromagnetic in r²SCAN, unlike the real metal; the moments lower that metal by about 8 meV per Sr atom), bcc Ta and orthorhombic S₈.", "r²SCAN can choose the wrong magnetic order, or give one to a crystal that really has none."], "caution": "Some of these results are doubtful; see the notes after them.", "values": {"formation_energy_eV_per_atom": -1.385, "energy_above_hull_meV_per_atom": 88, "cohesive_energy_eV_per_atom": 5.79, "band_gap_eV": 0.07, "gap_is_direct": true, "least_direct_gap_eV": 0.07, "density_g_per_cm3": 5.96, "volume_Å3_per_atom": 22.89, "magnetic_order": "antiferromagnetic", "kind_of_order_is_decided_in_this_method": true, "net_moment_μB_per_formula_unit": 0.0, "formation_energy_with_spin_orbit_eV_per_atom": -1.381, "band_gap_with_spin_orbit_eV": 0.08, "dimensions_of_bonding": 3, "is_polar": false, "nearest_neighbours_Å": {"Ta–S": 2.43, "Sr–S": 2.93}, "neighbours": {"Sr": "6 S (2 at 2.93 and 4 at 3.04 Å)", "Ta1": "6 S (2 at 2.47, 2 at 2.50 and 2 at 2.58 Å) and 3 Ta (1 at 2.86 and 2 at 3.05 Å) [TaS₆ octahedron, angles 77 to 109°]", "Ta2": "6 S at 2.43 to 2.57 Å and 2 Ta at 3.05 Å [TaS₆ octahedron, angles 82 to 104°]", "S1": "3 Ta (1 at 2.57 and 2 at 2.58 Å) and 1 Sr at 2.93 Å", "S2": "3 Ta (1 at 2.43 and 2 at 2.47 Å)", "S3": "3 Ta (1 at 2.44, 1 at 2.50 and 1 at 2.55 Å) and 1 Sr at 3.04 Å"}, "shortest_distances_of_other_pairs_Å": {"Sr–Ta": 3.74}, "lowest_mixture_of_other_formulas": [{"formula": "SrTa3S6", "space_group": "R32", "share_of_atoms": 0.769, "formation_energy_eV_per_atom": -1.555, "structure_is_from": "our own calculations"}, {"formula": "TaS2", "space_group": "P6_3/mmc", "share_of_atoms": 0.231, "formation_energy_eV_per_atom": -1.2, "structure_is_from": "the Materials Project"}], "energy_above_that_mixture_meV_per_atom": 88}, "structure": {"cell": {"a": 11.838, "b": 6.907, "c": 9.048, "beta": 126.44}, "sites": [["Sr", "2a", 0, 0, 0], ["Ta", "4h", 0, 0.2929, 0.5], ["Ta", "4i", 0.2765, 0, 0.5081], ["S", "4i", 0.0082, 0, 0.3298], ["S", "4i", 0.4713, 0, 0.2574], ["S", "8j", 0.2393, 0.2535, 0.2949]], "relaxed_in": "r²SCAN", "before_relaxation": {"source": "a calculated one from the Alexandria database", "space_group": "C2/m", "cell": {"a": 11.781, "b": 6.891, "c": 9.127, "beta": 126.32}, "sites": [["Sr", "2a", 0, 0, 0], ["Ta", "4h", 0, 0.2911, 0.5], ["Ta", "4i", 0.269, 0, 0.5048], ["S", "4i", 0.0019, 0, 0.3247], ["S", "4i", 0.4751, 0, 0.262], ["S", "8j", 0.2383, 0.2533, 0.2927]]}}, "notes_on_the_results": {"notes": ["In a separate calculation of its elastic constants at 0 K, a strain lowered the structure's energy, so it came out mechanically unstable. These values are for it undistorted.", "Through its 6 S, Sr shares faces with 2 Ta, and corners with 12 Ta. Through its 6 S, Ta1 shares edges with 6 Ta, and corners with 4 Sr. Through its 6 S, Ta2 shares a face with 1 Sr, edges with 6 Ta, and corners with 2 Sr.", "Another structure of this formula, one built by analogy with a form of AgTa₄S₈, in space group P-1, lies 49 meV per atom below the crystal. That structure has a formation energy of −1.434 eV per atom and 20.7 Å³ per atom, and is listed with 26 atoms in its primitive cell. On its own mesh of k-points, that structure's gap is zero in r²SCAN.", "The relaxed crystal is itself among the listed phases, one from Alexandria.", "The band gap is direct, at the zone-boundary point k = (1, 0, −0.5). Here k is in the reciprocal axes of the conventional cell.", "Spin–orbit coupling changes the gap by at most a third, and on average narrows the direct gaps by under a third of the least one, so the bands are taken not to be inverted by it.", "In r²SCAN, a gap as narrow as this crystal's is often half the real one, or less."]}, "run_times": {"relaxation_and_ground_state": ["The learned potential PET-MAD, first guess at the structure, which DFT may not use (13 atoms): 17 s on 4 vCPUs (AMD EPYC).", "r²SCAN single point, 11 runs: from 7 s (13 atoms, 108 k-points, light settings) to 86 s (13 atoms, 100 k-points, spin-polarised, light settings) on 4 vCPUs, summing to 6.2 min.", "r²SCAN single point, 5 runs: from 6 s (13 atoms, 300 k-points) to 44 s (13 atoms, 300 k-points, spin-polarised) on 16 vCPUs, summing to 1.9 min.", "r²SCAN single point (26 atoms, 50 k-points, spin-polarised, light settings): 3 s on one H100 GPU.", "r²SCAN relaxation (13 atoms, 128 k-points, 7 steps): 14 s on 16 vCPUs (Intel Xeon).", "r²SCAN relaxation (13 atoms, 60 k-points, spin-polarised, 6 steps): 1.9 min on 4 vCPUs (Intel Xeon Platinum 8488C).", "r²SCAN single point with band energies, 3 runs (13 atoms, spin-polarised): from 29 s (45 k-points, bands at 11 k-points) to 2.2 min (300 k-points, bands at 115 k-points) on 4 vCPUs, summing to 3.8 min.", "r²SCAN+SOC single point with band energies (13 atoms, 45 k-points, bands at 11 k-points): 68 s on 4 vCPUs (Intel Xeon 6975P-C).", "r²SCAN+SOC single point with band energies (13 atoms, 45 k-points, with a search for the band edges over many further k-points): 43 s on 16 vCPUs (AMD EPYC).", "Together these used 98 vCPU-minutes and 3 s of an H100."]}}